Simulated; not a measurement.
{"material": "amorphous C₆₉B₁₆Si₁₅ at 2.917 g/cm³", "family": "covalent amorphous films", "design": {"base": "C", "second": "Si", "second_percent": 15, "third": "B", "third_percent": 16, "fourth": null, "fourth_percent": 0, "packing": 100}, "nominal_atomic_percent": {"B": 16.0, "C": 69.0, "Si": 15.0}, "method": "One cell of this glass, which learned potentials quenched from the melt and DFT then relaxed. One cell's values scatter about the glass's. Springs hindered gas molecules from forming while it was hot, and where there is Si they also hinder any O from bonding to C or H. The density is an input. So fast a quench leaves far more dangling bonds than a real film has, and the composition may really crystallise or unmix. VASP then calculated the cells in r²SCAN+rVV10 at one k-point, without spin. A learned potential proposes how the ions follow a strain or a field, and directions in which it slides are pinned. That can leave one cell's modulus a fifth too high. The moduli are Voigt's averages, an upper bound. Neighbours are counted within 0.4 Å of the sum of their covalent radii but not across four-membered rings, and their means are over the atoms other than hydrogen. The mean bond length averages each kind of bond's median, and leaves out bonds to hydrogen. The formation energy is from the elements' crystals and molecules, with no correction. The electrons' responses are plain r²SCAN's. The spectrum is of independent electrons on a finer mesh, with the empty bands raised by HSE06's shift. The index is at 633 nm, from ε∞ in a finite field, with that spectrum's dispersion.", "check_against_measurements": {"summary": "Against measurements on deposited films, at their measured densities, this method's mean error, and its root-mean-square error in a change, were: Young's modulus 15% high and 31% (9 cases, and 4 with no value); index 31% high and 76% (10 cases, and 7 with no value); dielectric constant κ 4% low and 23% (13 cases, and 1 with no value). Over amorphous materials of all sorts, they were 1% high and 2% for 50 bond lengths, and 1% high and 13% for 53 coordination numbers. The index did no better than predicting no change. No formation energy or thermal conductivity was compared.", "properties": {"Young's modulus": {"bar": "missed, with an error in a change of 31%, against a bar of 22% and 143% for predicting no change", "least_change_taken_as_resolved": "37%"}, "dielectric constant κ": {"bar": "missed, with an error in a change of 23%, against a bar of 15% and 40% for predicting no change", "least_change_taken_as_resolved": "27%"}, "mean bond length": {"bar": "missed, with an error in a change of 2.7% among films, against a bar of 2% and 22% for predicting no change", "least_change_taken_as_resolved": "4%"}, "mean coordination number": {"bar": "missed, with an error in a change of 13% (15% among films), against a bar of 10% and 69% for predicting no change", "least_change_taken_as_resolved": "17%"}}, "failed": {"refractive index": "an error in a change of 76%, against a bar of 3.5% and 18% for predicting no change"}}, "atoms_in_the_cell": {"B": 16, "C": 69, "Si": 15}, "density_g_per_cm3": 2.917, "youngs_modulus_gpa": 405.193, "mean_coordination": 3.92, "mean_bond_length_angstrom": 1.709, "formation_energy_ev_per_atom": 0.485, "pressure_gpa": -0.822, "bulk_modulus_gpa": 233.612, "shear_modulus_gpa": 167.308, "hse06_gap_between_levels_at_gamma_ev": 0.579, "failures": ["It gave no response to a field. Its ε∞ was very uneven or far too large, as a level in the gap can make it, and is left out."], "structure_from_the_learned_potential": {"cubic_cell_side_angstrom": 9.322, "positions_angstrom": {"B": [[0.152, 7.347, 6.29], [3.361, 5.742, 6.445], [8.881, 9.012, 0.417], [0.453, 7.316, 1.871], [4.765, 2.272, 8.377], [3.896, 3.589, 3.039], [5.439, 3.842, 7.803], [7.969, 0.875, 4.728], [5.214, 0.891, 6.686], [7.19, 5.271, 1.694], [1.618, 1.474, 6.421], [6.857, 2.757, 1.829], [1.169, 3.908, 8.783], [2.709, 1.744, 1.435], [1.513, 5.836, 7.159], [6.131, 5.137, 5.613]], "C": [[7.804, 5.286, 6.239], [4.901, 5.014, 6.787], [5.95, 6.325, 4.375], [0.334, 1.876, 7.389], [0.521, 0.544, 2.746], [5.381, 1.621, 1.988], [2.095, 0.695, 2.552], [0.499, 3.164, 1.769], [7.261, 1.977, 7.122], [2.173, 1.53, 9.228], [7.259, 1.507, 8.641], [4.518, 0.31, 5.494], [4.381, 8.241, 7.987], [6.053, 4.28, 1.849], [2.749, 6.684, 5.21], [8.114, 6.714, 6.749], [8.815, 0.164, 1.901], [5.741, 1.081, 8.973], [0.842, 2.306, 8.785], [2.124, 4.379, 0.571], [9.196, 2.92, 2.985], [9.218, 2.685, 0.544], [6.845, 8.486, 8.052], [3.362, 5.073, 0.377], [1.951, 9.119, 6.738], [0.418, 7.745, 0.326], [2.627, 6.662, 7.851], [6.913, 7.62, 6.82], [7.607, 8.714, 2.583], [0.609, 2.897, 4.335], [8.538, 7.41, 2.949], [0.435, 4.913, 7.89], [2.672, 8.58, 1.917], [1.574, 4.066, 4.448], [7.837, 2.705, 3.072], [8.655, 3.232, 5.192], [6.995, 9.261, 3.889], [7.499, 5.836, 0.295], [4.993, 4.742, 2.675], [4.098, 2.463, 1.733], [3.509, 6.227, 8.953], [5.502, 9.3, 7.948], [4.21, 2.864, 4.501], [3.204, 2.068, 8.191], [8.582, 2.914, 6.76], [2.836, 8.248, 7.829], [1.259, 1.487, 4.786], [1.834, 7.477, 2.641], [0.72, 5.175, 4.961], [5.828, 2.398, 6.829], [2.521, 0.868, 4.039], [0.2, 0.585, 4.217], [1.238, 6.392, 5.541], [2.378, 4.353, 3.114], [2.726, 2.466, 6.969], [7.511, 2.549, 4.458], [5.807, 0.633, 1.052], [8.443, 4.328, 7.335], [4.818, 6.169, 3.179], [8.911, 0.443, 7.239], [0.556, 8.7, 6.773], [1.709, 3.945, 1.819], [7.857, 0.886, 6.299], [6.381, 8.616, 1.508], [3.915, 1.376, 4.442], [8.012, 0.169, 8.504], [4.659, 7.104, 8.952], [8.636, 4.83, 5.031], [7.72, 2.619, 0.357]], "Si": [[2.961, 8.641, 5.262], [7.193, 4.22, 8.698], [7.673, 5.881, 3.521], [3.055, 3.767, 5.733], [5.897, 3.228, 5.143], [5.276, 6.716, 7.125], [2.044, 8.852, 0.113], [8.954, 6.438, 8.602], [6.23, 8.079, 5.071], [4.63, 8.051, 2.359], [6.406, 7.333, 0.184], [5.293, 0.588, 3.518], [0.553, 8.078, 4.045], [2.922, 6.127, 3.444], [4.672, 3.824, 0.617]]}}, "structure_relaxed_by_dft": {"cubic_cell_side_angstrom": 9.322, "positions_angstrom": {"B": [[0.16, 7.334, 6.3], [3.332, 5.771, 6.467], [8.842, 9.017, 0.416], [0.446, 7.374, 1.926], [4.765, 2.27, 8.394], [3.884, 3.565, 3.004], [5.421, 3.853, 7.793], [7.971, 0.881, 4.722], [5.24, 0.897, 6.676], [7.207, 5.241, 1.731], [1.632, 1.477, 6.441], [6.994, 2.872, 1.771], [1.184, 3.921, 8.753], [2.666, 1.706, 1.438], [1.521, 5.849, 7.158], [6.154, 5.147, 5.608]], "C": [[7.808, 5.286, 6.23], [4.909, 5.025, 6.77], [5.956, 6.315, 4.378], [0.346, 1.88, 7.368], [0.514, 0.532, 2.749], [5.107, 1.416, 1.964], [2.081, 0.692, 2.567], [0.51, 3.206, 1.752], [7.267, 2.0, 7.117], [2.165, 1.506, 9.229], [7.263, 1.531, 8.62], [4.456, 0.382, 5.529], [4.375, 8.272, 8.002], [6.089, 4.189, 1.877], [2.772, 6.678, 5.217], [8.132, 6.696, 6.782], [8.812, 0.156, 1.904], [5.777, 1.122, 8.966], [0.842, 2.27, 8.786], [2.153, 4.384, 0.541], [9.226, 2.903, 2.969], [9.225, 2.699, 0.526], [6.852, 8.488, 8.056], [3.38, 5.088, 0.366], [1.959, 9.135, 6.753], [0.398, 7.755, 0.357], [2.614, 6.702, 7.866], [6.925, 7.607, 6.827], [7.589, 8.708, 2.607], [0.633, 2.892, 4.337], [8.515, 7.434, 2.979], [0.439, 4.891, 7.864], [2.686, 8.537, 1.932], [1.581, 4.082, 4.423], [7.862, 2.693, 3.04], [8.675, 3.244, 5.171], [6.979, 9.298, 3.883], [7.484, 5.814, 0.332], [4.998, 4.692, 2.651], [4.035, 2.44, 1.738], [3.506, 6.245, 8.936], [5.523, 9.312, 7.945], [4.219, 2.901, 4.459], [3.207, 2.077, 8.221], [8.582, 2.904, 6.739], [2.835, 8.268, 7.834], [1.27, 1.497, 4.791], [1.835, 7.447, 2.67], [0.731, 5.182, 4.921], [5.844, 2.418, 6.823], [2.508, 0.896, 4.045], [0.197, 0.581, 4.224], [1.257, 6.388, 5.509], [2.394, 4.339, 3.092], [2.755, 2.461, 6.973], [7.521, 2.547, 4.43], [5.768, 0.645, 1.045], [8.442, 4.321, 7.305], [4.838, 6.124, 3.173], [8.911, 0.428, 7.231], [0.559, 8.687, 6.782], [1.722, 3.967, 1.803], [7.882, 0.908, 6.292], [6.364, 8.603, 1.547], [3.895, 1.4, 4.462], [8.017, 0.18, 8.486], [4.665, 7.115, 8.947], [8.641, 4.829, 5.017], [7.762, 2.637, 0.33]], "Si": [[2.945, 8.646, 5.267], [7.171, 4.265, 8.661], [7.671, 5.888, 3.547], [3.112, 3.795, 5.77], [5.903, 3.236, 5.13], [5.252, 6.751, 7.099], [2.046, 8.825, 0.126], [8.928, 6.452, 8.616], [6.246, 8.077, 5.083], [4.634, 7.968, 2.358], [6.414, 7.347, 0.193], [5.213, 0.507, 3.544], [0.537, 8.034, 4.141], [2.932, 6.123, 3.456], [4.648, 3.786, 0.605]]}}, "run_times": ["melt and quenches on learned NEPs in LAMMPS, and an anneal on PET-MAD-S 1.6, 6 runs (100 atoms): 3,623 to 7,026 s each on 4 vCPUs (AMD EPYC, Intel Xeon).", "r²SCAN+rVV10 relaxation in VASP, 6 runs (100 atoms): 346 to 787 s each on 16 vCPUs (AMD EPYC, Intel Xeon).", "r²SCAN response to a field in VASP, 4 runs (100 atoms): 915 to 1,687 s each on 16 vCPUs (AMD EPYC).", "r²SCAN+rVV10 force constants in VASP (100 atoms): 342 s on 16 vCPUs (AMD EPYC).", "r²SCAN+rVV10 elastic constants in VASP, 6 runs (100 atoms): 578 to 1,092 s each on 16 vCPUs (AMD EPYC).", "HSE06 levels in VASP, 4 runs (100 atoms): 46 to 84 s each on 16 vCPUs (AMD EPYC, Intel Xeon).", "r²SCAN optical spectrum in VASP, 4 runs (100 atoms): 204 to 243 s each on 16 vCPUs (AMD EPYC).", "a step, with no result: 4,346 s on 16 vCPUs (AMD EPYC).", "r²SCAN+rVV10 force constants in VASP, with no result, 2 runs: 226 to 325 s each on 16 vCPUs (AMD EPYC)."]}